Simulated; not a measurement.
{"formula": "MgFe3Cr8O16", "space_group": "P-4m2", "property": "lattice thermal conductivity", "of": {"temperature_K": 300}, "method": {"name": "the phonons' Boltzmann equation with three-phonon, four-phonon and isotope scattering but none by spins, and wave-like tunnelling between branches, on forces from r²SCAN+U", "program": "The DFT code, phono3py 4.13 and FourPhonon 1.3, with our own scripts for the force constants", "known_error": "In our test of r²SCAN near 300 K on 44 crystals that are bonded in three dimensions, it lay typically 13% above single crystals' measured values and 50% above polycrystals', and one in ten was off by a factor of 2. None of those was a metal or a magnet, or held hydrogen."}, "notes": ["The conductivity is a mean over directions, for the perfect lattice as it is at 0 K, whether or not that survives to this temperature.", "The force constants were fitted to the forces in 50 randomly displaced supercells, with Born charges found by perturbation theory with PBEsol+U, on the crystal as relaxed in that, with a U of 2.8 eV on Cr and 3.5 eV on Fe.", "The strongest bonds set the cubic forces' share, which says little of a loosely held atom.", "The carriers' medians are weighted by the heat that each mode carries, and that of the free path needn't be the product of the other two. These medians follow whichever modes still carry the heat, so more scattering can raise them.", "Branches are counted from the lowest at each wavevector.", "The phonons' mesh has 245 wavevectors, and a listed mode's share of the heat is that of all its equivalent wavevectors together. The modes nearest Γ also stand for the longer waves that the mesh misses, so their shares, and those of the lowest frequencies, depend on the mesh.", "Tunnelling between branches is in the conductivity, and is left out of the shares of the heat and of the medians.", "The crystal is taken as perfectly ordered, and any mixing of its elements on one kind of site, as in a solid solution, would usually lower the conductivity, and greatly if their masses differ widely.", "But for a few atoms, the crystal's cell is nearly 2 copies of a smaller one.", "The smaller cell's bands and phonon branches are folded into this one's zone, so a gap may be direct, or a state or mode lie at Γ, only by that folding.", "An element's sites are numbered in the order in which the structure lists them.", "The heat capacity and the diffusivity too are the vibrations' alone.", "Wavevectors q are in the reciprocal axes of the conventional cell.", "The remaining notes are on the crystal's structure and ground state.", "In our tests on oxides, the gap in r²SCAN with a U missed measured ones by 0.5 eV on average, and was about as often too wide as too narrow.", "r²SCAN+U can choose the wrong magnetic order, or give one to a crystal that really has none."], "caution": "The crystal's structure or ground state is in some doubt; see the notes after the results.", "structure": {"cell": {"a": 5.89, "c": 8.49}, "sites": [["Mg", "1a", 0, 0, 0], ["Fe", "1c", 0.5, 0.5, 0.5], ["Fe", "2g", 0, 0.5, 0.2517], ["Cr", "4j", 0.2498, 0, 0.3735], ["Cr", "4k", 0.249, 0.5, 0.8758], ["O", "4j", 0.227, 0, 0.6088], ["O", "4j", 0.2697, 0, 0.1375], ["O", "4k", 0.227, 0.5, 0.6409], ["O", "4k", 0.2722, 0.5, 0.1101]], "relaxed_in": "r²SCAN+U (U = 2.5 eV on Fe and 1 eV on Cr)", "starting_structure": "a calculated one from the Materials Project"}, "values": {"conductivity_W_per_m_K": 19, "conductivity_by_axis_W_per_m_K": {"a": 19, "b": 19, "c": 18}, "isotopically_pure_conductivity_W_per_m_K": 19, "conductivity_in_100_nm_grains_W_per_m_K": 7.8, "conductivity_by_axis_within_one_100_nm_grain_W_per_m_K": {"a": 8.0, "b": 8.0, "c": 7.5}, "frequency_below_which_heat_is_carried_in_100_nm_grains_cm-1": {"50%": 93, "90%": 267}, "percent_of_heat_by_the_lowest_three_branches_in_100_nm_grains": 61, "lattice_thermal_diffusivity_mm2_per_s": 6.5, "isochoric_heat_capacity_MJ_per_m3_K": 2.87, "heat_carriers": {"median_free_path_nm": 160, "median_speed_km_per_s": 3.9, "median_lifetime_ps": 40, "percent_of_heat_capacity_that_carries_half_the_heat": 0.44}, "frequency_below_which_heat_is_carried_cm-1": {"50%": 65, "90%": 193}, "percent_of_heat_by_frequency_cm-1": {"0 to 50": 30, "50 to 100": 48, "100 to 150": 9, "150 to 200": 3, "200 to 250": 4, "250 to 300": 2, "over 300": 3}, "percent_of_heat_by_branch": {"1": 24, "2": 37, "3": 21, "4": 2, "5": 2, "6": 1, "7 to 84": 13}, "modes_that_carry_the_most_heat": [{"branch": 2, "at": "q = (1/7, 0, 0)", "equivalent_wavevectors": 4, "frequency_cm-1": 36, "speed_km_per_s": 4.4, "lifetime_ps": 190, "percent_of_heat": 8.9}, {"branch": 3, "at": "q = (1/7, 0, 0)", "equivalent_wavevectors": 4, "frequency_cm-1": 62, "speed_km_per_s": 7.5, "lifetime_ps": 52, "percent_of_heat": 6.9}, {"branch": 3, "at": "q = (1/7, 0, 1/5)", "equivalent_wavevectors": 8, "frequency_cm-1": 89, "speed_km_per_s": 7.4, "lifetime_ps": 23, "percent_of_heat": 4.9}, {"branch": 2, "at": "q = (1/7, 0, 1/5)", "equivalent_wavevectors": 8, "frequency_cm-1": 40, "speed_km_per_s": 3.6, "lifetime_ps": 88, "percent_of_heat": 4.5}, {"branch": 1, "at": "q = (1/7, 1/7, 0)", "equivalent_wavevectors": 4, "frequency_cm-1": 49, "speed_km_per_s": 4.2, "lifetime_ps": 110, "percent_of_heat": 4.1}, {"branch": 2, "at": "q = (1/7, 1/7, 1/5)", "equivalent_wavevectors": 8, "frequency_cm-1": 59, "speed_km_per_s": 4.0, "lifetime_ps": 66, "percent_of_heat": 3.9}, {"branch": 1, "at": "q = (0, 0, 1/5)", "equivalent_wavevectors": 2, "frequency_cm-1": 32, "speed_km_per_s": 4.0, "lifetime_ps": 190, "percent_of_heat": 3.4}, {"branch": 2, "at": "q = (0, 0, 1/5)", "equivalent_wavevectors": 2, "frequency_cm-1": 32, "speed_km_per_s": 4.0, "lifetime_ps": 190, "percent_of_heat": 3.4}], "heat_capacity_weighted_anharmonic_linewidth_percent_of_frequency": 0.76, "cubic_forces_at_classical_thermal_displacements_percent_of_harmonic": 15, "four_phonon_percent_of_heat_carrying_phonons_scattering": 7, "tunnelling_percent_of_conductivity": 3}, "ground_state": {"method": "r²SCAN+U", "program": "dft", "energy_above_hull_meV_per_atom": 0, "magnetic_order": "ferrimagnetic", "kind_of_order_is_decided_in_this_method": false}, "notes_on_the_results": {"notes": ["The forces are those of the ferrimagnetic state that was calculated, at 0 K. Its spins or orbitals then have less symmetry than the crystal, so the fit averages the force constants over their domains, and misses the harmonic forces by 3.8%. Heat that the spins carry is left out, and so is their scattering of phonons. That scattering would lower the lattice's part, above all where the spins are disordered. In our test at 300 K, MnF₂, MnO and MnTe, and NiO and Fe₂O₃ with a U, came out at 0.7 to 1.4 times their measured conductivities, but Cr₂O₃ at 3.4 times.", "The conductivity would be 8% higher without four-phonon scattering, and unchanged in the relaxation-time approximation.", "Our own correction for the longest sound waves, which phono3py's mesh samples poorly, gives 20% of the conductivity.", "The grains' walls are taken to scatter every phonon. The conductivity in grains includes 0.48 W/(m K) of tunnelling, which was calculated again with the walls' scattering added to the modes' widths. The values by axis within one grain include tunnelling.", "By the fitted force constants, the lowest optical mode at Γ is 108 cm⁻¹, moving the atoms mostly perpendicular to c, with 54% of its kinetic energy on Fe (47% on Fe2), 28% on Cr (17% on Cr1 and 11% on Cr2) and 18% on O; and the lowest mode of the waves that double the cell, at Z, is 74 cm⁻¹, moving the atoms mostly perpendicular to c, with 41% of its kinetic energy on Cr (30% on Cr1 and 11% on Cr2), 35% on Fe (19% on Fe1 and 16% on Fe2) and 24% on O. A mode can be low because its atoms are heavy, so these shares needn't show which atom is held most loosely.", "A separate calculation of its harmonic spectrum, by frozen waves, found no imaginary mode at its own wavevectors.", "The remaining notes are on the crystal's structure and ground state.", "The magnetic order is undecided, since the states that were compared may fill their orbitals differently.", "In its magnetic order, a distortion strains the crystal by up to 0.3% and shifts atoms by up to 0.02 Å, which is averaged out in the structure that is given."]}, "run_times": {"this_property": ["Drawing of randomly displaced supercells: 4 s on 4 vCPUs (AMD EPYC).", "r²SCAN+U single point, 36 runs (spin-polarised): from 39 s (84 atoms, 4 k-points) to 10 min (140 atoms, 6 k-points) on 16 vCPUs, summing to 83 min.", "r²SCAN+U single point, 13 runs (spin-polarised): from 93 s to 9.2 min (both of those: 84 atoms, 4 k-points) on 4 vCPUs, summing to 52 min.", "r²SCAN+U single point, 5 runs (spin-polarised): from 5 s (112 atoms, 4 k-points) to 9 s (140 atoms, 6 k-points) on one H100 GPU, summing to 32 s.", "PBEsol+U single point (28 atoms, 32 k-points, spin-polarised): 66 s on 4 vCPUs (Intel Xeon Platinum 8375C).", "PBEsol+U single point (28 atoms, 32 k-points, spin-polarised): 14 s on 16 vCPUs (AMD EPYC).", "PBEsol+U single point (28 atoms, 150 k-points, spin-polarised): 5 s on one H100 GPU.", "PBEsol+U search for the lowest filling of the orbitals (28 atoms, 8 k-points, spin-polarised, light settings): 1.7 min on 4 vCPUs (AMD EPYC 9R45).", "PBEsol+U relaxation (28 atoms, 32 k-points, spin-polarised, 5 steps): 41 s on 4 vCPUs (AMD EPYC 9R45).", "PBEsol+U single point with band energies (28 atoms, 150 k-points, bands at 78 k-points, spin-polarised): 44 s on 16 vCPUs (AMD EPYC).", "PBEsol+U single point with band energies (28 atoms, 150 k-points, bands at 21 k-points, spin-polarised): 2.0 min on 4 vCPUs (Intel Xeon 6975P-C).", "PBEsol+U single point with band energies (28 atoms, 150 k-points, bands at 10 k-points, spin-polarised): 5 s on one H100 GPU.", "PBEsol+U DFPT permittivity and Born charges with their ground state (28 atoms, 72 k-points, 288-point k-mesh for the field's response in a reduced basis, spin-polarised): 8.5 min on 32 vCPUs (AMD EPYC).", "phono3py and FourPhonon, phonon Boltzmann transport with three-phonon scattering and randomly sampled four-phonon processes, after a fit of force constants to given forces (28 atoms, 245 three-phonon q-points): 4.7 min on 16 vCPUs (AMD EPYC).", "Together these used 32 vCPU-hours and 42 s of an H100."]}}